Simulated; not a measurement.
{"material": "amorphous Al₂Si₂O₇ on monolayer MoS₂", "family": "amorphous insulators on monolayer channels", "design": {"channel": "MoS2", "host": "Al", "guest": "Si", "share": 0.5, "nitrogen": 0}, "what": "one periodic stack of amorphous Al₂Si₂O₇ and monolayer MoS₂, with two interfaces", "formula": "Al24Mo12H8O88S24Si24", "method": "A stack is periodic, with one perfect trigonal prismatic sheet of 12 formula units between the two faces of a film of the insulator. The film was melted and quenched alone by the learned potential PET-MAD, with every mass set to 25 u, and four hydrogens on each face, which extra anions balance (two H₂O in an oxide). Restraints kept it within 21 Å, the anions apart, and each hydrogen on an anion near its face. That potential, with D3's dispersion, laid the sheet on the film and set the stack's height. Then r²SCAN+rVV10 relaxed its atoms for up to about eight steps at Γ, and r²SCAN at one other k-point lined up the sheet and the film's middle by the potentials at their atoms. The insulator's edges are medians over 6 cells of the glass alone, which PET-MAD quenched and r²SCAN relaxed. They are from PBE0 with 1/ε∞ of exact exchange, in one snapshot of PET-MAD's zero-point and 300 K vibrations. The sheet is cut from the 2H crystal, as r²SCAN+rVV10 relaxes that. Its edges are the free sheet's in HSE06, each moved as spin–orbit coupling moves r²SCAN's. The code is our DFT code, but for the crystal, the spin–orbit shifts and the glass's ε∞, which are VASP's.", "check_against_measurements": {"summary": "This method failed its check, against 20 barriers for holes by photoemission on MoS₂ and WS₂ of one or more layers. A change of insulator was 1.31 eV off (root mean square), where 0.5 was allowed and predicting no change gives 1.28. The values were 1.0 eV off, and the worst, one each of TiO₂ and ZnO, 2.5 eV. Three changes of channel on silica were 0.95 eV off, against 0.57. Six conduction edges by internal photoemission were from 0.4 eV too low to 1.4 eV too high. These figures are from before hydrogen was tethered to the anions in the melt. The channel's gap, which the barrier for electrons subtracts, is unchecked, as are the density, the permittivity and the bonds.", "properties": {}}, "caveats": ["The barriers rest on the dipoles of the film's faces, which the potential and the assumed amount of hydrogen set, and the standard errors leave that out. The potential feels no long-range field, and nothing keeps a film unpolarised. So a stack's barriers are for the film's middle, between faces whose own can differ by 2 eV. An insulator that is grown on a sheet may meet it quite differently, and its screening of the sheet's gap isn't included.", "A stack has a gap if r²SCAN gives it over 0.3 eV at its one k-point. The others are averaged in, and the mean is unsound if they are the majority.", "By our own rule, a cell is partly crystallised if its cations' strongest Bragg peak is over half a perfect crystal's. Glassy ones have 0.15 to 0.4 of it, and some lie between.", "The hybrid's gaps of these glasses can miss those of real films by about 2 eV either way. Silica's is 9.9 eV against a measured 8.9 (Afanas'ev and Stesmans, 2000).", "The quick quench leaves defects in some films, such as molecules of water, or silicon with under four anions."], "against_photoemission": "This very pair wasn't compared. In the check's Al₂O₃ on monolayer MoS₂, the insulator's conduction edge over the channel's valence edge is 0.31 eV above one group's measured value, and the barrier for holes is 0.61 eV below one group's measured value. In the check's Al₂O₃ on multilayer MoS₂, the barrier for holes is within 0.1 eV of the median of 2 series of measurements (whose values span 0.0 eV). In the check's SiO₂ on monolayer MoS₂, the insulator's conduction edge over the channel's valence edge is 1.41 eV above one group's measured value. In the check's SiO₂ on multilayer MoS₂, the insulator's conduction edge over the channel's valence edge is 0.97 eV above one group's measured value. In the check's Al₀.₅₇Hf₀.₄₃O₁.₇₂ on multilayer MoS₂, the barrier for holes is 0.18 eV below one group's measured value. In the check's Al₀.₇₁Hf₀.₂₉O₁.₆₅ on multilayer MoS₂, the barrier for holes is 0.25 eV below one group's measured value. This design may miss by another amount.", "this_stack": {"electron_barrier_ev": 3.852, "hole_barrier_ev": 2.613, "r2scan_gap_at_one_k_point_ev": 2.062}, "mean_of_all_stacks": {"electron_barrier_ev": 2.692, "hole_barrier_ev": 3.774, "percent_with_a_gap": 100.0}, "partly_crystallised": false, "strongest_bragg_peak_of_the_cations": 0.226, "closest_pair_across_without_hydrogen": {"atoms": "S–Al", "angstrom": 2.69}, "hydrogens_on_no_anion": 0, "oxygens_with_two_or_more_hydrogens": 0, "silicons_with_under_four_anions": 0, "quench_ps": 13.8, "structure_from_learned_potential": {"lattice_angstrom": [[11.0, 0.0, 0.0], [-5.5, 9.526, 0.0], [0.0, 0.0, 27.323]], "sites_fractional": [["Mo", 0.1364, 0.6552, 0.0502], ["S", 0.8031, 0.3205, 0.9948], ["S", 0.8061, 0.3219, 0.1087], ["Mo", 0.3043, 0.9902, 0.052], ["S", 0.9692, 0.6556, 0.9947], ["S", 0.9724, 0.6549, 0.1086], ["Mo", 0.138, 0.1547, 0.0516], ["S", 0.8055, 0.8206, 0.9953], ["S", 0.8047, 0.8209, 0.109], ["Mo", 0.3048, 0.4879, 0.0507], ["S", 0.9714, 0.1534, 0.9945], ["S", 0.9721, 0.1562, 0.1082], ["Mo", 0.4723, 0.8221, 0.0511], ["S", 0.1373, 0.4878, 0.9935], ["S", 0.1354, 0.4872, 0.1057], ["Mo", 0.4702, 0.3203, 0.0521], ["S", 0.1374, 0.988, 0.995], ["S", 0.1379, 0.9892, 0.1089], ["Mo", 0.638, 0.6544, 0.0518], ["S", 0.305, 0.3206, 0.9945], ["S", 0.3038, 0.3224, 0.1083], ["Mo", 0.8059, 0.9878, 0.0519], ["S", 0.4727, 0.6552, 0.9945], ["S", 0.4703, 0.6548, 0.1081], ["Mo", 0.6379, 0.1552, 0.0523], ["S", 0.3058, 0.8263, 0.9944], ["S", 0.304, 0.8212, 0.1076], ["Mo", 0.8046, 0.4877, 0.0519], ["S", 0.4711, 0.1548, 0.9953], ["S", 0.4707, 0.1551, 0.1092], ["Mo", 0.9715, 0.8214, 0.0521], ["S", 0.6367, 0.4863, 0.9955], ["S", 0.6369, 0.4875, 0.1085], ["Mo", 0.9699, 0.32, 0.0506], ["S", 0.6407, 0.9903, 0.9955], ["S", 0.6381, 0.9875, 0.1088], ["O", 0.7692, 0.8594, 0.5165], ["O", 0.1786, 0.1814, 0.2962], ["Al", 0.1074, 0.3414, 0.78], ["Al", 0.9033, 0.4879, 0.7708], ["O", 0.1153, 0.9531, 0.8038], ["O", 0.5227, 0.7701, 0.5577], ["O", 0.687, 0.0404, 0.4719], ["O", 0.5684, 0.3505, 0.5266], ["O", 0.409, 0.9652, 0.6778], ["Al", 0.2603, 0.836, 0.2971], ["O", 0.7894, 0.912, 0.8893], ["O", 0.2487, 0.6214, 0.5608], ["O", 0.7558, 0.7929, 0.4213], ["O", 0.9007, 0.5786, 0.7042], ["Si", 0.7918, 0.0215, 0.324], ["O", 0.9282, 0.4961, 0.8934], ["O", 0.9913, 0.4008, 0.5692], ["Al", 0.8221, 0.0267, 0.4974], ["O", 0.3386, 0.7108, 0.7143], ["O", 0.646, 0.4578, 0.6567], ["O", 0.7301, 0.5453, 0.2172], ["O", 0.714, 0.5726, 0.8876], ["O", 0.3478, 0.9185, 0.772], ["O", 0.6186, 0.5495, 0.3998], ["O", 0.6315, 0.2578, 0.8926], ["Al", 0.0084, 0.2621, 0.4303], ["O", 0.9443, 0.0791, 0.4422], ["O", 0.247, 0.581, 0.2047], ["O", 0.5271, 0.6692, 0.4708], ["Si", 0.0991, 0.9984, 0.6564], ["O", 0.6428, 0.0463, 0.8452], ["Si", 0.5825, 0.2537, 0.321], ["Al", 0.3445, 0.8487, 0.8984], ["O", 0.1511, 0.781, 0.3573], ["O", 0.423, 0.8856, 0.3264], ["O", 0.8072, 0.7348, 0.7987], ["O", 0.0686, 0.6379, 0.63], ["O", 0.39, 0.8769, 0.2388], ["Si", 0.0196, 0.3217, 0.3216], ["O", 0.8845, 0.1761, 0.3009], ["O", 0.1337, 0.0373, 0.7145], ["Si", 0.7009, 0.5121, 0.5283], ["O", 0.0144, 0.6482, 0.808], ["Si", 0.3885, 0.9559, 0.469], ["O", 0.8555, 0.281, 0.4229], ["Al", 0.6024, 0.3511, 0.7758], ["Al", 0.6597, 0.626, 0.8311], ["Al", 0.7536, 0.4299, 0.8769], ["O", 0.482, 0.3585, 0.7313], ["O", 0.9272, 0.1525, 0.5383], ["O", 0.0799, 0.3008, 0.3717], ["Si", 0.5528, 0.2045, 0.5456], ["O", 0.4847, 0.1504, 0.5992], ["Si", 0.2358, 0.5652, 0.2635], ["O", 0.0928, 0.3642, 0.4797], ["Si", 0.7444, 0.5678, 0.2764], ["Si", 0.3172, 0.844, 0.7193], ["Al", 0.5569, 0.711, 0.3068], ["Si", 0.4925, 0.429, 0.6761], ["O", 0.4865, 0.5703, 0.6835], ["O", 0.7841, 0.5722, 0.478], ["O", 0.9081, 0.6491, 0.2893], ["Si", 0.1263, 0.0828, 0.769], ["Si", 0.3739, 0.9997, 0.6236], ["O", 0.245, 0.391, 0.8282], ["Si", 0.5922, 0.6715, 0.4182], ["Al", 0.3241, 0.5535, 0.6968], ["O", 0.6572, 0.9091, 0.2871], ["O", 0.8196, 0.3608, 0.64], ["O", 0.4835, 0.9915, 0.4186], ["Al", 0.8307, 0.3893, 0.383], ["Si", 0.0377, 0.6452, 0.8697], ["O", 0.8844, 0.9587, 0.3423], ["O", 0.0003, 0.4071, 0.7722], ["O", 0.1825, 0.0354, 0.3712], ["Al", 0.536, 0.9754, 0.276], ["O", 0.2634, 0.4185, 0.7427], ["Al", 0.5115, 0.8854, 0.3784], ["O", 0.2371, 0.9182, 0.4463], ["O", 0.9958, 0.7651, 0.8819], ["O", 0.4603, 0.0925, 0.503], ["O", 0.3855, 0.0106, 0.8682], ["O", 0.1892, 0.3368, 0.5654], ["Si", 0.0556, 0.3074, 0.5348], ["O", 0.1607, 0.6516, 0.2867], ["Al", 0.202, 0.2969, 0.6253], ["O", 0.237, 0.9752, 0.2829], ["Al", 0.6822, 0.1283, 0.4214], ["Si", 0.0288, 0.7137, 0.6714], ["O", 0.6733, 0.413, 0.3031], ["Si", 0.3775, 0.7711, 0.5509], ["O", 0.9813, 0.8275, 0.6555], ["Al", 0.8061, 0.6441, 0.4207], ["O", 0.3627, 0.32, 0.644], ["O", 0.4204, 0.2074, 0.3281], ["Si", 0.2548, 0.0998, 0.3178], ["O", 0.0736, 0.1192, 0.6357], ["O", 0.9532, 0.4262, 0.3337], ["Si", 0.8318, 0.3743, 0.5806], ["Al", 0.006, 0.6159, 0.3304], ["O", 0.37, 0.8178, 0.4943], ["O", 0.665, 0.6491, 0.2943], ["Al", 0.1357, 0.5362, 0.6072], ["O", 0.3918, 0.6278, 0.2834], ["Si", 0.5607, 0.1284, 0.8549], ["O", 0.1947, 0.4553, 0.6503], ["O", 0.6331, 0.6032, 0.5482], ["O", 0.8145, 0.5067, 0.5657], ["O", 0.6909, 0.0232, 0.3691], ["O", 0.2892, 0.1846, 0.7896], ["Al", 0.3263, 0.0402, 0.8047], ["Al", 0.3693, 0.3747, 0.7808], ["Al", 0.6323, 0.8944, 0.8702], ["O", 0.4883, 0.8371, 0.908], ["O", 0.3716, 0.8856, 0.5862], ["O", 0.1975, 0.6974, 0.8833], ["Al", 0.9716, 0.7885, 0.8188], ["O", 0.8875, 0.5663, 0.3855], ["O", 0.1508, 0.7893, 0.7111], ["O", 0.9827, 0.8256, 0.4141], ["O", 0.5666, 0.721, 0.8394], ["O", 0.7149, 0.2366, 0.5519], ["Si", 0.7651, 0.4315, 0.6795], ["Al", 0.9121, 0.9396, 0.4039], ["O", 0.1317, 0.4022, 0.2784], ["O", 0.7584, 0.435, 0.8128], ["O", 0.2274, 0.998, 0.627], ["O", 0.5159, 0.1815, 0.8049], ["Si", 0.1446, 0.8883, 0.3979], ["O", 0.6535, 0.2536, 0.3753], ["O", 0.7256, 0.3511, 0.7312], ["O", 0.5321, 0.4565, 0.8123], ["O", 0.037, 0.1571, 0.779], ["O", 0.6031, 0.1507, 0.2838], ["Si", 0.6163, 0.7283, 0.524], ["O", 0.5239, 0.7297, 0.3738], ["H", 0.1627, 0.529, 0.1856], ["H", 0.3684, 0.881, 0.205], ["H", 0.6407, 0.5191, 0.2028], ["H", 0.1993, 0.2156, 0.2632], ["H", 0.7999, 0.6541, 0.9001], ["H", 0.467, 0.6649, 0.8451], ["H", 0.8722, 0.0022, 0.892], ["H", 0.2273, 0.3488, 0.86]]}, "structure_after_r2scan": {"lattice_angstrom": [[11.0, 0.0, 0.0], [-5.5, 9.526, 0.0], [0.0, 0.0, 27.323]], "sites_fractional": [["Mo", 0.1072, 0.6658, 0.0507], ["S", 0.773, 0.332, 0.9959], ["S", 0.7752, 0.3324, 0.1103], ["Mo", 0.2747, 0.0002, 0.052], ["S", 0.9385, 0.6654, 0.9953], ["S", 0.9435, 0.6658, 0.1097], ["Mo", 0.1076, 0.1656, 0.0526], ["S", 0.7738, 0.8309, 0.9963], ["S", 0.775, 0.832, 0.1107], ["Mo", 0.2747, 0.4991, 0.0525], ["S", 0.9402, 0.164, 0.9953], ["S", 0.9416, 0.1663, 0.1098], ["Mo", 0.443, 0.8326, 0.0519], ["S", 0.1075, 0.4972, 0.9945], ["S", 0.1051, 0.4991, 0.1076], ["Mo", 0.4399, 0.3313, 0.0533], ["S", 0.1065, 0.9988, 0.9952], ["S", 0.1087, 0.9994, 0.1097], ["Mo", 0.6076, 0.6654, 0.0535], ["S", 0.2746, 0.3321, 0.9955], ["S", 0.2732, 0.3325, 0.1101], ["Mo", 0.775, 0.9986, 0.0533], ["S", 0.4425, 0.6642, 0.9958], ["S", 0.4408, 0.6663, 0.1098], ["Mo", 0.6077, 0.1661, 0.0534], ["S", 0.2782, 0.8358, 0.9936], ["S", 0.2743, 0.8318, 0.1082], ["Mo", 0.7748, 0.4989, 0.0533], ["S", 0.4421, 0.1672, 0.9956], ["S", 0.4395, 0.1643, 0.1103], ["Mo", 0.9411, 0.8319, 0.053], ["S", 0.6065, 0.4979, 0.9967], ["S", 0.6069, 0.4979, 0.1101], ["Mo", 0.9398, 0.3313, 0.052], ["S", 0.6112, 0.0019, 0.9962], ["S", 0.6072, 0.998, 0.1102], ["O", 0.7824, 0.8575, 0.514], ["O", 0.1959, 0.1804, 0.2901], ["Al", 0.1108, 0.3328, 0.7793], ["Al", 0.9039, 0.4764, 0.772], ["O", 0.1161, 0.9432, 0.8011], ["O", 0.5378, 0.7742, 0.5562], ["O", 0.6974, 0.0393, 0.4714], ["O", 0.5789, 0.35, 0.5273], ["O", 0.4185, 0.9632, 0.6779], ["Al", 0.27, 0.8344, 0.2977], ["O", 0.7895, 0.9094, 0.8897], ["O", 0.2639, 0.6196, 0.5608], ["O", 0.7651, 0.7911, 0.4186], ["O", 0.9088, 0.5788, 0.7017], ["Si", 0.8016, 0.0203, 0.3233], ["O", 0.9273, 0.4919, 0.8949], ["O", 0.0024, 0.4001, 0.5687], ["Al", 0.8325, 0.0254, 0.4964], ["O", 0.3448, 0.7058, 0.713], ["O", 0.6523, 0.4534, 0.6562], ["O", 0.7439, 0.5413, 0.2168], ["O", 0.7131, 0.565, 0.8879], ["O", 0.3523, 0.9102, 0.7719], ["O", 0.629, 0.5467, 0.399], ["O", 0.628, 0.2503, 0.893], ["Al", 0.0185, 0.2607, 0.4297], ["O", 0.9539, 0.0779, 0.4411], ["O", 0.2471, 0.5764, 0.2045], ["O", 0.5389, 0.6684, 0.4697], ["Si", 0.1094, 0.9964, 0.6543], ["O", 0.6427, 0.0398, 0.8461], ["Si", 0.5913, 0.2524, 0.3211], ["Al", 0.3421, 0.8437, 0.8983], ["O", 0.1609, 0.7802, 0.3579], ["O", 0.4333, 0.8833, 0.3265], ["O", 0.806, 0.7256, 0.799], ["O", 0.0792, 0.636, 0.6284], ["O", 0.3974, 0.8743, 0.239], ["Si", 0.0264, 0.3211, 0.3216], ["O", 0.8923, 0.1759, 0.3006], ["O", 0.1447, 0.0353, 0.7124], ["Si", 0.7114, 0.5117, 0.5284], ["O", 0.0133, 0.6383, 0.8082], ["Si", 0.3995, 0.956, 0.4689], ["O", 0.8657, 0.2796, 0.4219], ["Al", 0.6067, 0.3448, 0.7755], ["Al", 0.6586, 0.6193, 0.8316], ["Al", 0.7526, 0.4219, 0.8779], ["O", 0.4859, 0.3487, 0.7308], ["O", 0.9366, 0.1518, 0.5372], ["O", 0.0894, 0.2982, 0.3708], ["Si", 0.5645, 0.2039, 0.5457], ["O", 0.4982, 0.1489, 0.5995], ["Si", 0.2445, 0.5644, 0.2633], ["O", 0.1025, 0.3642, 0.4789], ["Si", 0.7549, 0.5662, 0.276], ["Si", 0.3246, 0.8397, 0.7186], ["Al", 0.5673, 0.7105, 0.3052], ["Si", 0.4989, 0.4229, 0.6762], ["O", 0.4936, 0.5642, 0.6851], ["O", 0.7923, 0.5707, 0.4778], ["O", 0.9179, 0.6488, 0.2897], ["Si", 0.1302, 0.0749, 0.767], ["Si", 0.3853, 0.998, 0.6234], ["O", 0.2472, 0.3807, 0.8277], ["Si", 0.6017, 0.6685, 0.4167], ["Al", 0.3306, 0.5477, 0.6967], ["O", 0.6668, 0.9081, 0.2865], ["O", 0.8271, 0.3581, 0.6396], ["O", 0.4939, 0.9893, 0.4183], ["Al", 0.8392, 0.3888, 0.383], ["Si", 0.0376, 0.6387, 0.87], ["O", 0.8962, 0.9594, 0.3413], ["O", 0.0035, 0.3988, 0.773], ["O", 0.1902, 0.0343, 0.3706], ["Al", 0.5445, 0.9736, 0.2757], ["O", 0.2674, 0.4112, 0.7422], ["Al", 0.5215, 0.8824, 0.3784], ["O", 0.2489, 0.9206, 0.4462], ["O", 0.999, 0.7616, 0.8808], ["O", 0.4719, 0.0929, 0.5028], ["O", 0.3844, 0.0048, 0.8675], ["O", 0.1996, 0.3341, 0.564], ["Si", 0.0655, 0.3066, 0.5341], ["O", 0.1708, 0.6498, 0.2879], ["Al", 0.2114, 0.2941, 0.624], ["O", 0.2458, 0.9724, 0.2836], ["Al", 0.6925, 0.1264, 0.4206], ["Si", 0.0378, 0.7116, 0.6695], ["O", 0.6827, 0.412, 0.3032], ["Si", 0.3902, 0.7709, 0.5504], ["O", 0.9916, 0.8259, 0.6531], ["Al", 0.8166, 0.6439, 0.4205], ["O", 0.3709, 0.3161, 0.643], ["O", 0.4296, 0.2071, 0.3294], ["Si", 0.2651, 0.0994, 0.3172], ["O", 0.0829, 0.1167, 0.6336], ["O", 0.9614, 0.4257, 0.3335], ["Si", 0.843, 0.3738, 0.5803], ["Al", 0.0157, 0.6159, 0.3309], ["O", 0.3795, 0.817, 0.4941], ["O", 0.6734, 0.647, 0.2922], ["Al", 0.1479, 0.5353, 0.6066], ["O", 0.4023, 0.627, 0.2814], ["Si", 0.5603, 0.122, 0.8549], ["O", 0.2034, 0.4508, 0.6495], ["O", 0.6436, 0.6031, 0.5482], ["O", 0.8265, 0.5069, 0.5655], ["O", 0.7008, 0.0205, 0.3688], ["O", 0.2916, 0.1762, 0.7891], ["Al", 0.3287, 0.0323, 0.8035], ["Al", 0.3723, 0.3659, 0.7802], ["Al", 0.6297, 0.8872, 0.8714], ["O", 0.4863, 0.8338, 0.9095], ["O", 0.3834, 0.8838, 0.5862], ["O", 0.1976, 0.6902, 0.8834], ["Al", 0.9719, 0.7803, 0.8176], ["O", 0.8977, 0.5659, 0.3856], ["O", 0.1591, 0.787, 0.7094], ["O", 0.9932, 0.8255, 0.4148], ["O", 0.5648, 0.7133, 0.8413], ["O", 0.7271, 0.2371, 0.5509], ["Si", 0.7743, 0.4315, 0.6787], ["Al", 0.9227, 0.9387, 0.4029], ["O", 0.1449, 0.4015, 0.2801], ["O", 0.7597, 0.4235, 0.814], ["O", 0.2388, 0.9965, 0.6254], ["O", 0.5187, 0.1743, 0.804], ["Si", 0.1549, 0.8889, 0.398], ["O", 0.6629, 0.2512, 0.3751], ["O", 0.7363, 0.3535, 0.7313], ["O", 0.5349, 0.4497, 0.8117], ["O", 0.0402, 0.1488, 0.777], ["O", 0.6095, 0.1483, 0.2838], ["Si", 0.6289, 0.7283, 0.5228], ["O", 0.5326, 0.7261, 0.3724], ["H", 0.1604, 0.5223, 0.1868], ["H", 0.3728, 0.887, 0.2064], ["H", 0.6558, 0.5138, 0.2011], ["H", 0.2405, 0.2804, 0.2939], ["H", 0.7991, 0.6467, 0.9001], ["H", 0.464, 0.6568, 0.8443], ["H", 0.8717, 0.9995, 0.8853], ["H", 0.2305, 0.3395, 0.8597]]}, "definitions": "The barrier for holes is the channel's valence edge less the insulator's, and that for electrons is the insulator's conduction edge less the channel's. By our own rule, the glass's valence edge passes over one filled level for every 20 anions, which in oxides usually puts it 0.2 to 0.7 eV under the highest, and with nitrogen can put it further. Its conduction edge passes over up to as many empty levels that are spread over fewer than ten atoms.", "run_times": ["r²SCAN and HSE06 on the channel in our DFT code, 2 runs (3 to 12 atoms): 8 to 30 s each on 16 vCPUs (AMD EPYC, Intel Xeon).", "melt, quench and vibrations of the glass with PET-MAD, 6 runs (121 atoms): 1,973 to 2,787 s each on 4 vCPUs (AMD EPYC).", "r²SCAN relaxation of the glass in our DFT code, 6 runs (121 atoms): 88 to 274 s each on 16 vCPUs (AMD EPYC).", "levels of the glass in our DFT code, once with HSE06 and twice with dielectric-dependent PBE0, 6 runs (121 atoms): 221 to 248 s each on 16 vCPUs (AMD EPYC).", "melt and quench of the film with PET-MAD, 16 runs (144 atoms): 880 to 1,830 s each on 4 vCPUs (AMD EPYC, Intel Xeon).", "relaxation of the sheet on the film with PET-MAD and D3, 16 runs (180 atoms): 346 to 1,349 s each on 4 vCPUs (AMD EPYC, Intel Xeon).", "r²SCAN+rVV10 relaxation of the stack in our DFT code, 16 runs (180 atoms): 44 to 125 s each on 16 vCPUs (AMD EPYC, Intel Xeon)."]}